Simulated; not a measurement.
{"formula": "Sr2NiRuO6", "space_group": "Fm-3m", "property": "band gap", "method": {"name": "HSE06, without phonons or spin–orbit coupling", "program": "The DFT code, with its own PAW data", "known_error": "In our tests on 44 magnetic insulators of 3d metals, HSE06 missed the measured gap, mostly an edge of absorption, by 0.7 eV on average, and was usually too wide."}, "notes": ["An atomic sphere holds only a third to three quarters of a 4d or 5d ion's spin.", "The remaining notes are on the crystal's structure and ground state.", "r²SCAN+U can choose the wrong magnetic order, or give one to a crystal that really has none."], "caution": "Some of these results are doubtful; see the notes after them.", "values": {"band_gap_eV": 0.67, "gap_type": null, "least_direct_gap_eV": null, "sizes_of_the_largest_moments_within_atomic_spheres_μB": {"Ni": 1.76, "Ru": 1.23, "O": 0.12}}, "structure": {"cell": {"a": 7.836}, "sites": [["Sr", "8c", 0.25, 0.25, 0.25], ["Ni", "4a", 0, 0, 0], ["Ru", "4b", 0.5, 0.5, 0.5], ["O", "24e", 0.2568, 0, 0]], "relaxed_in": "r²SCAN+U (U = 2.4 eV on Ni)", "starting_structure": "a calculated one from the Materials Project"}, "ground_state": {"method": "r²SCAN+U", "program": "dft", "energy_above_hull_meV_per_atom": 12, "band_gap_eV": 0.0, "magnetic_order": "ferromagnetic"}, "notes_on_the_results": {"notes": ["By itself the majority spin has a gap of 0.67 eV, and the minority spin one of 1.71.", "The band edges were sought over the whole zone, but the least direct gap wasn't.", "HSE06's state is the lowest that the DFT code found in a search among other orbitals, spin states and valences, in the ground state's cell and magnetic order.", "It lies 23 meV per atom below the state that HSE06 reaches without a search, which has no gap.", "Its electrons have less symmetry than the structure, which wasn't relaxed in that state.", "A distortion would probably widen the gap.", "The search can miss a lower state, and doesn't try orders of the charges or orbitals that need a larger cell.", "The gap is from a k-mesh of 125 points, and changes by under 1% on one of 343.", "HSE06 can hold up moments and open a false gap in a compound of a 4d or 5d metal that is really a metal, as many ruthenates and molybdates are.", "The structure was relaxed as a metal's, since r²SCAN+U leaves it no gap.", "The remaining notes are on the crystal's structure and ground state.", "The Ru ions lie on a symmetry axis and, by a rough count from the net moment, may have their d level partly filled. Uniform strains that split it led to no clearly lower state, but no run started from a Jahn–Teller distortion that alternates from ion to ion. So r²SCAN+U could have missed a gap that needs such a distortion, or an order of the orbitals or charges.", "The crystal comes out as a metal with its U, which suits insulators: a U favours moments, and an order of charges or orbitals that would open a gap can be missed.", "The ground state leaves out spin–orbit coupling, which is strong on Ru, and can change or remove the moments, and with them the order and any gap."]}, "run_times": {"this_property": ["HSE06 single point (10 atoms, 5×5×5 k-mesh, spin-polarised): 46 s on 16 vCPUs (Intel Xeon).", "HSE06 search for a lower state of the electrons (10 atoms, 5×5×5 k-mesh, spin-polarised): 19 min on 16 vCPUs (Intel Xeon).", "HSE06 single point with a search for the band edges (10 atoms, 5×5×5 k-mesh, spin-polarised): 56 s on 16 vCPUs (Intel Xeon).", "HSE06 single point with a search for the band edges, on a denser k-mesh (10 atoms, 7×7×7 k-mesh, spin-polarised): 2.3 min on 16 vCPUs (Intel Xeon).", "Together these used 6.2 vCPU-hours."]}}